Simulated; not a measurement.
{"material": "amorphous Zr₀.₉Ta₀.₁O₂.₀₅ on 4H-SiC", "family": "amorphous insulators on GaN and silicon carbide", "design": {"channel": "4H-SiC", "host": "Zr", "guest": "Ta", "share": 0.1, "nitrogen": 0}, "what": "one periodic stack of amorphous Zr₀.₉Ta₀.₁O₂.₀₅ and 4H-SiC(0001), with two interfaces", "formula": "Ta4Zr31C120H24O84Si120", "method": "Quenched from the melt with the learned potential PET-MAD, and partly relaxed in r²SCAN with the channel's inner planes held. The barriers use this stack's line-up, HSE06 edges for the channel, and dielectric-dependent PBE0 edges for the vibrating glass. The channel is two mirrored halves, whose backs are capped with hydrogen and face each other across a gap.", "check_against_measurements": {"summary": "Barriers for holes were compared with 18 photoemission values from three groups, mostly of simple oxides on GaN. A change of insulator within one group's values was 0.63 eV off, against 1.03 eV for predicting no change, but among the metal oxides alone it was hardly better than predicting no change. Barriers for electrons failed the same check (1.6 eV off, no better than no change), and oxynitrides, the interface's own dipole and the other properties are unchecked.", "properties": {"barrier for holes": {"bar": "missed, with an error in a change of 0.63 eV, where 0.5 was allowed and predicting no change gives 1.03", "least_change_taken_as_resolved": "0.65 eV"}}, "failed": {"barrier for electrons": "an error in a change of 1.63 eV, against a bar of 0.50 and 1.60 for predicting no change"}}, "known_limit": "Against 12 measured cases on GaN and SiC, ten of this method's conduction edges were within about 0.8 eV, as often high as low. MgO's was about 3 eV too low, and that of an oxide of Al and Ti 1.5 eV too high. So a change in the barrier for electrons between insulators was no better than predicting none.", "caveats": ["By our own rule, a cell is partly crystallised if its cations' strongest Bragg peak is over half a perfect crystal's. Glassy ones have 0.15 to 0.4 of it, and some lie between.", "The hybrid's gaps of these glasses can miss those of real films by about 2 eV either way. Silica's is 9.9 eV against a measured 8.9 (Afanas'ev and Stesmans, 2000), and MgO's barriers on GaN are 2.3 eV for holes and 0.1 for electrons, against a measured 1.2 and 2.8 (Supardan and colleagues, 2019)."], "quench_ps": 13.8, "partly_crystallised": false, "strongest_bragg_peak_of_the_cations": 0.341, "barriers_ev": {"electrons": 0.511, "holes": 1.798}, "r2scan_gap_at_one_k_point_ev": 2.407, "largest_force_left_ev_angstrom": 0.101, "structure_from_learned_potential": {"lattice_angstrom": [[9.228, 5.328, 0.0], [-9.228, 5.328, 0.0], [0.0, 0.0, 46.33]], "sites_fractional": [["Si", 0.0072, 0.5127, 0.5939], ["Si", 0.1707, 0.8422, 0.5899], ["Si", 0.0026, 0.0081, 0.5921], ["Si", 0.169, 0.3385, 0.5921], ["Si", 0.3412, 0.6726, 0.5929], ["Si", 0.3325, 0.1718, 0.592], ["Si", 0.5027, 0.5064, 0.5904], ["Si", 0.6712, 0.8417, 0.5905], ["Si", 0.5044, 0.0059, 0.5907], ["Si", 0.6712, 0.3407, 0.5926], ["Si", 0.8396, 0.6748, 0.5912], ["Si", 0.8362, 0.1739, 0.5928], ["C", 0.1735, 0.6741, 0.5788], ["C", 0.3377, 0.0077, 0.5777], ["C", 0.1685, 0.1724, 0.5779], ["C", 0.3356, 0.5048, 0.578], ["C", 0.5026, 0.8387, 0.5776], ["C", 0.5024, 0.3376, 0.5788], ["C", 0.671, 0.6723, 0.578], ["C", 0.8375, 0.0081, 0.5781], ["C", 0.6698, 0.1736, 0.5784], ["C", 0.8379, 0.5061, 0.5787], ["C", 0.0029, 0.8407, 0.5777], ["C", 0.0031, 0.3418, 0.5797], ["Si", 0.1679, 0.6674, 0.5376], ["Si", 0.3341, 0.0014, 0.537], ["Si", 0.1668, 0.1676, 0.5373], ["Si", 0.3333, 0.5007, 0.5373], ["Si", 0.4999, 0.834, 0.5371], ["Si", 0.5003, 0.3336, 0.5375], ["Si", 0.6675, 0.6675, 0.5371], ["Si", 0.8343, 0.0018, 0.5374], ["Si", 0.6673, 0.168, 0.5374], ["Si", 0.8342, 0.5006, 0.5376], ["Si", 0.0001, 0.8345, 0.537], ["Si", 0.0004, 0.335, 0.5381], ["C", 0.1667, 0.5, 0.5237], ["C", 0.3333, 0.8333, 0.5237], ["C", 0.1667, 1.0, 0.5237], ["C", 0.3333, 0.3333, 0.5237], ["C", 0.5, 0.6667, 0.5237], ["C", 0.5, 0.1667, 0.5237], ["C", 0.6667, 0.5, 0.5237], ["C", 0.8333, 0.8333, 0.5237], ["C", 0.6667, 1.0, 0.5237], ["C", 0.8333, 0.3333, 0.5237], ["C", 0.0, 0.6667, 0.5237], ["C", 0.0, 0.1667, 0.5237], ["Si", 0.1667, 0.5, 0.4828], ["Si", 0.3333, 0.8333, 0.4828], ["Si", 0.1667, 1.0, 0.4828], ["Si", 0.3333, 0.3333, 0.4828], ["Si", 0.5, 0.6667, 0.4828], ["Si", 0.5, 0.1667, 0.4828], ["Si", 0.6667, 0.5, 0.4828], ["Si", 0.8333, 0.8333, 0.4828], ["Si", 0.6667, 1.0, 0.4828], ["Si", 0.8333, 0.3333, 0.4828], ["Si", 0.0, 0.6667, 0.4828], ["Si", 0.0, 0.1667, 0.4828], ["C", 0.1667, 0.6667, 0.4692], ["C", 0.3333, 0.0, 0.4692], ["C", 0.1667, 0.1667, 0.4692], ["C", 0.3333, 0.5, 0.4692], ["C", 0.5, 0.8333, 0.4692], ["C", 0.5, 0.3333, 0.4692], ["C", 0.6667, 0.6667, 0.4692], ["C", 0.8333, 0.0, 0.4692], ["C", 0.6667, 0.1667, 0.4692], ["C", 0.8333, 0.5, 0.4692], ["C", 0.0, 0.8333, 0.4692], ["C", 0.0, 0.3333, 0.4692], ["Si", 0.1667, 0.6667, 0.4285], ["Si", 0.3333, 0.0, 0.4285], ["Si", 0.1667, 0.1667, 0.4285], ["Si", 0.3333, 0.5, 0.4285], ["Si", 0.5, 0.8333, 0.4285], ["Si", 0.5, 0.3333, 0.4285], ["Si", 0.6667, 0.6667, 0.4285], ["Si", 0.8333, 0.0, 0.4285], ["Si", 0.6667, 0.1667, 0.4285], ["Si", 0.8333, 0.5, 0.4285], ["Si", 0.0, 0.8333, 0.4285], ["Si", 0.0, 0.3333, 0.4285], ["C", 1.0, 0.5, 0.415], ["C", 0.1667, 0.8333, 0.415], ["C", 0.0, 0.0, 0.415], ["C", 0.1667, 0.3333, 0.415], ["C", 0.3333, 0.6667, 0.415], ["C", 0.3333, 0.1667, 0.415], ["C", 0.5, 0.5, 0.415], ["C", 0.6667, 0.8333, 0.415], ["C", 0.5, 1.0, 0.415], ["C", 0.6667, 0.3333, 0.415], ["C", 0.8333, 0.6667, 0.415], ["C", 0.8333, 0.1667, 0.415], ["Si", 1.0, 0.5, 0.3741], ["Si", 0.1667, 0.8333, 0.3741], ["Si", 0.0, 0.0, 0.3741], ["Si", 0.1667, 0.3333, 0.3741], ["Si", 0.3333, 0.6667, 0.3741], ["Si", 0.3333, 0.1667, 0.3741], ["Si", 0.5, 0.5, 0.3741], ["Si", 0.6667, 0.8333, 0.3741], ["Si", 0.5, 1.0, 0.3741], ["Si", 0.6667, 0.3333, 0.3741], ["Si", 0.8333, 0.6667, 0.3741], ["Si", 0.8333, 0.1667, 0.3741], ["C", 0.1667, 0.6667, 0.3605], ["C", 0.3333, 0.0, 0.3605], ["C", 0.1667, 0.1667, 0.3605], ["C", 0.3333, 0.5, 0.3605], ["C", 0.5, 0.8333, 0.3605], ["C", 0.5, 0.3333, 0.3605], ["C", 0.6667, 0.6667, 0.3605], ["C", 0.8333, 0.0, 0.3605], ["C", 0.6667, 0.1667, 0.3605], ["C", 0.8333, 0.5, 0.3605], ["C", 0.0, 0.8333, 0.3605], ["C", 0.0, 0.3333, 0.3605], ["H", 0.1667, 0.6667, 0.3374], ["H", 0.3333, 0.0, 0.3374], ["H", 0.1667, 0.1667, 0.3374], ["H", 0.3333, 0.5, 0.3374], ["H", 0.5, 0.8333, 0.3374], ["H", 0.5, 0.3333, 0.3374], ["H", 0.6667, 0.6667, 0.3374], ["H", 0.8333, 0.0, 0.3374], ["H", 0.6667, 0.1667, 0.3374], ["H", 0.8333, 0.5, 0.3374], ["H", 0.0, 0.8333, 0.3374], ["H", 0.0, 0.3333, 0.3374], ["Si", 0.999, 0.5005, 0.0002], ["Si", 0.1649, 0.8329, 0.0013], ["Si", 0.9991, 0.9998, 1.0], ["Si", 0.1682, 0.3296, 0.9984], ["Si", 0.3344, 0.6706, 1.0], ["Si", 0.3299, 0.1615, 0.002], ["Si", 0.4981, 0.5024, 0.9988], ["Si", 0.6683, 0.8358, 0.9986], ["Si", 0.4986, 0.0006, 0.0005], ["Si", 0.664, 0.3345, 0.9991], ["Si", 0.8321, 0.6673, 0.0004], ["Si", 0.8311, 0.1672, 0.9998], ["C", 0.1661, 0.6667, 0.0137], ["C", 0.3316, 0.9967, 0.0148], ["C", 0.1645, 0.1649, 0.0142], ["C", 0.3318, 0.5006, 0.0124], ["C", 0.5022, 0.835, 0.0134], ["C", 0.4982, 0.3347, 0.0126], ["C", 0.6655, 0.6675, 0.0129], ["C", 0.8329, 0.001, 0.0131], ["C", 0.6652, 0.169, 0.0133], ["C", 0.8312, 0.4997, 0.0134], ["C", 0.9984, 0.833, 0.0138], ["C", 0.0014, 0.3336, 0.0122], ["Si", 0.1667, 0.6666, 0.0545], ["Si", 0.3329, 0.999, 0.055], ["Si", 0.1658, 0.1664, 0.0545], ["Si", 0.333, 0.4999, 0.0538], ["Si", 0.5008, 0.8336, 0.0542], ["Si", 0.5001, 0.3341, 0.054], ["Si", 0.6662, 0.6668, 0.054], ["Si", 0.833, 0.0001, 0.054], ["Si", 0.6665, 0.1673, 0.0542], ["Si", 0.8327, 0.4997, 0.0543], ["Si", 0.9997, 0.8334, 0.0545], ["Si", 0.0006, 0.3333, 0.0537], ["C", 0.1667, 0.5, 0.0678], ["C", 0.3333, 0.8333, 0.0678], ["C", 0.1667, 1.0, 0.0678], ["C", 0.3333, 0.3333, 0.0678], ["C", 0.5, 0.6667, 0.0678], ["C", 0.5, 0.1667, 0.0678], ["C", 0.6667, 0.5, 0.0678], ["C", 0.8333, 0.8333, 0.0678], ["C", 0.6667, 1.0, 0.0678], ["C", 0.8333, 0.3333, 0.0678], ["C", 0.0, 0.6667, 0.0678], ["C", 0.0, 0.1667, 0.0678], ["Si", 0.1667, 0.5, 0.1087], ["Si", 0.3333, 0.8333, 0.1087], ["Si", 0.1667, 1.0, 0.1087], ["Si", 0.3333, 0.3333, 0.1087], ["Si", 0.5, 0.6667, 0.1087], ["Si", 0.5, 0.1667, 0.1087], ["Si", 0.6667, 0.5, 0.1087], ["Si", 0.8333, 0.8333, 0.1087], ["Si", 0.6667, 1.0, 0.1087], ["Si", 0.8333, 0.3333, 0.1087], ["Si", 0.0, 0.6667, 0.1087], ["Si", 0.0, 0.1667, 0.1087], ["C", 0.1667, 0.6667, 0.1223], ["C", 0.3333, 0.0, 0.1223], ["C", 0.1667, 0.1667, 0.1223], ["C", 0.3333, 0.5, 0.1223], ["C", 0.5, 0.8333, 0.1223], ["C", 0.5, 0.3333, 0.1223], ["C", 0.6667, 0.6667, 0.1223], ["C", 0.8333, 0.0, 0.1223], ["C", 0.6667, 0.1667, 0.1223], ["C", 0.8333, 0.5, 0.1223], ["C", 0.0, 0.8333, 0.1223], ["C", 0.0, 0.3333, 0.1223], ["Si", 0.1667, 0.6667, 0.1631], ["Si", 0.3333, 0.0, 0.1631], ["Si", 0.1667, 0.1667, 0.1631], ["Si", 0.3333, 0.5, 0.1631], ["Si", 0.5, 0.8333, 0.1631], ["Si", 0.5, 0.3333, 0.1631], ["Si", 0.6667, 0.6667, 0.1631], ["Si", 0.8333, 0.0, 0.1631], ["Si", 0.6667, 0.1667, 0.1631], ["Si", 0.8333, 0.5, 0.1631], ["Si", 0.0, 0.8333, 0.1631], ["Si", 0.0, 0.3333, 0.1631], ["C", 1.0, 0.5, 0.1765], ["C", 0.1667, 0.8333, 0.1765], ["C", 0.0, 0.0, 0.1765], ["C", 0.1667, 0.3333, 0.1765], ["C", 0.3333, 0.6667, 0.1765], ["C", 0.3333, 0.1667, 0.1765], ["C", 0.5, 0.5, 0.1765], ["C", 0.6667, 0.8333, 0.1765], ["C", 0.5, 1.0, 0.1765], ["C", 0.6667, 0.3333, 0.1765], ["C", 0.8333, 0.6667, 0.1765], ["C", 0.8333, 0.1667, 0.1765], ["Si", 1.0, 0.5, 0.2174], ["Si", 0.1667, 0.8333, 0.2174], ["Si", 0.0, 0.0, 0.2174], ["Si", 0.1667, 0.3333, 0.2174], ["Si", 0.3333, 0.6667, 0.2174], ["Si", 0.3333, 0.1667, 0.2174], ["Si", 0.5, 0.5, 0.2174], ["Si", 0.6667, 0.8333, 0.2174], ["Si", 0.5, 1.0, 0.2174], ["Si", 0.6667, 0.3333, 0.2174], ["Si", 0.8333, 0.6667, 0.2174], ["Si", 0.8333, 0.1667, 0.2174], ["C", 0.1667, 0.6667, 0.231], ["C", 0.3333, 0.0, 0.231], ["C", 0.1667, 0.1667, 0.231], ["C", 0.3333, 0.5, 0.231], ["C", 0.5, 0.8333, 0.231], ["C", 0.5, 0.3333, 0.231], ["C", 0.6667, 0.6667, 0.231], ["C", 0.8333, 0.0, 0.231], ["C", 0.6667, 0.1667, 0.231], ["C", 0.8333, 0.5, 0.231], ["C", 0.0, 0.8333, 0.231], ["C", 0.0, 0.3333, 0.231], ["H", 0.1667, 0.6667, 0.2541], ["H", 0.3333, 0.0, 0.2541], ["H", 0.1667, 0.1667, 0.2541], ["H", 0.3333, 0.5, 0.2541], ["H", 0.5, 0.8333, 0.2541], ["H", 0.5, 0.3333, 0.2541], ["H", 0.6667, 0.6667, 0.2541], ["H", 0.8333, 0.0, 0.2541], ["H", 0.6667, 0.1667, 0.2541], ["H", 0.8333, 0.5, 0.2541], ["H", 0.0, 0.8333, 0.2541], ["H", 0.0, 0.3333, 0.2541], ["O", 0.177, 0.3402, 0.6274], ["O", 0.504, 0.009, 0.6268], ["O", 0.6367, 0.7089, 0.7847], ["Zr", 0.6145, 0.8818, 0.7623], ["O", 0.0454, 0.3382, 0.8034], ["Zr", 0.7835, 0.2736, 0.9335], ["O", 0.8402, 0.6733, 0.9645], ["O", 0.148, 0.1326, 0.7984], ["Zr", 0.4621, 0.6641, 0.9328], ["O", 0.7932, 0.1579, 0.8599], ["O", 0.7821, 0.9976, 0.9062], ["O", 0.613, 0.1638, 0.9079], ["Zr", 0.6238, 0.4736, 0.9298], ["O", 0.18, 0.3105, 0.9635], ["Zr", 0.5356, 0.7884, 0.6582], ["O", 0.4677, 0.21, 0.7893], ["Zr", 0.857, 0.1793, 0.8168], ["O", 0.4765, 0.8445, 0.9124], ["Zr", 0.4599, 0.1985, 0.8834], ["O", 0.9422, 0.8162, 0.8514], ["Zr", 0.678, 0.5236, 0.6535], ["O", 0.6721, 0.7138, 0.6725], ["O", 0.2733, 0.5412, 0.7604], ["O", 0.8484, 0.6774, 0.6271], ["O", 0.8404, 0.4925, 0.9211], ["O", 0.3438, 0.6875, 0.9647], ["O", 0.954, 0.0578, 0.8412], ["Zr", 0.0375, 0.7073, 0.656], ["O", 0.693, 0.0842, 0.7437], ["O", 0.8197, 0.1696, 0.9647], ["O", 0.5239, 0.266, 0.842], ["O", 0.3756, 0.8209, 0.7325], ["O", 0.8495, 0.3532, 0.7508], ["O", 0.5057, 0.5089, 0.6264], ["Zr", 0.256, 0.9052, 0.7197], ["Zr", 0.4586, 0.0492, 0.8154], ["Zr", 0.9735, 0.1564, 0.8799], ["O", 0.5188, 0.183, 0.6743], ["O", 0.5008, 0.5137, 0.9629], ["O", 0.3028, 0.5403, 0.9081], ["Zr", 0.3531, 0.0231, 0.6528], ["O", 0.997, 0.9937, 0.9645], ["Zr", 0.8419, 0.6167, 0.8718], ["O", 0.8462, 0.9486, 0.7434], ["O", 0.5, 0.4294, 0.6782], ["O", 0.6962, 0.5797, 0.8352], ["Zr", 0.212, 0.3595, 0.7817], ["Zr", 0.4158, 0.2646, 0.7082], ["O", 0.3176, 0.1375, 0.9675], ["Zr", 0.9013, 0.204, 0.7251], ["O", 0.6415, 0.383, 0.7257], ["Zr", 0.7603, 0.8054, 0.8211], ["O", 0.2501, 0.0648, 0.6885], ["O", 0.6102, 0.9739, 0.6771], ["Zr", 0.8454, 0.8858, 0.9317], ["Ta", 0.1116, 0.9973, 0.833], ["O", 0.2214, 0.281, 0.6842], ["O", 0.9325, 0.7634, 0.912], ["Zr", 0.2228, 0.1844, 0.9367], ["O", 0.9161, 0.0624, 0.6927], ["O", 0.7877, 0.991, 0.7948], ["Zr", 0.6113, 0.5617, 0.7484], ["Zr", 0.6259, 0.2341, 0.7584], ["O", 0.0072, 0.0185, 0.6272], ["Zr", 0.3296, 0.4452, 0.6575], ["O", 0.9834, 0.5588, 0.867], ["Zr", 0.6969, 0.1739, 0.6599], ["O", 0.4904, 0.9183, 0.7901], ["O", 0.6433, 0.8464, 0.8503], ["O", 0.9851, 0.8557, 0.6785], ["O", 0.6652, 0.3431, 0.9629], ["O", 0.0657, 0.2062, 0.7519], ["O", 0.6673, 0.8474, 0.6251], ["O", 0.171, 0.8579, 0.6254], ["O", 0.6532, 0.673, 0.9177], ["O", 0.0459, 0.074, 0.9115], ["O", 0.3083, 0.0384, 0.9134], ["Ta", 0.9966, 0.6651, 0.939], ["O", 0.6935, 0.1988, 0.8021], ["O", 0.3965, 0.4252, 0.8073], ["O", 0.851, 0.5476, 0.6764], ["O", 0.4294, 0.1091, 0.7332], ["O", 0.0916, 0.6762, 0.7207], ["O", 0.3599, 0.6094, 0.6839], ["O", 0.8134, 0.6613, 0.7276], ["O", 0.2384, 0.9412, 0.8178], ["O", 0.1159, 0.3517, 0.8647], ["O", 0.1558, 0.8209, 0.965], ["O", 0.8106, 0.2802, 0.6938], ["O", 0.9514, 0.8663, 0.7972], ["O", 0.0223, 0.549, 0.6288], ["Zr", 0.1114, 0.4953, 0.8898], ["Zr", 0.0738, 0.0781, 0.6673], ["O", 0.6398, 0.434, 0.8874], ["O", 0.8272, 0.1793, 0.6277], ["O", 0.4155, 0.3178, 0.9169], ["O", 0.4863, 0.9999, 0.9657], ["O", 0.1204, 0.9524, 0.7443], ["Zr", 0.2495, 0.6037, 0.7223], ["Ta", 0.0165, 0.0065, 0.7672], ["Ta", 0.5546, 0.4038, 0.813], ["O", 0.6754, 0.3513, 0.6287], ["O", 0.6006, 0.7329, 0.7292], ["O", 0.2375, 0.1159, 0.8613], ["O", 0.4078, 0.3907, 0.7406], ["O", 0.9914, 0.511, 0.9649], ["O", 0.3205, 0.1614, 0.6278], ["Zr", 0.8103, 0.823, 0.7055], ["O", 0.1592, 0.6982, 0.9169], ["O", 0.4703, 0.0194, 0.8601], ["O", 0.6751, 0.4628, 0.7799], ["O", 0.9633, 0.3186, 0.9106], ["Zr", 0.3441, 0.9016, 0.9342], ["Zr", 0.6172, 0.9732, 0.8777], ["Zr", 0.8857, 0.4909, 0.7183], ["O", 0.3613, 0.6698, 0.6282], ["O", 0.0544, 0.4206, 0.715], ["O", 0.6766, 0.8361, 0.963], ["O", 0.2466, 0.8284, 0.6759]]}, "structure_after_r2scan": {"lattice_angstrom": [[9.228, 5.328, 0.0], [-9.228, 5.328, 0.0], [0.0, 0.0, 46.33]], "sites_fractional": [["Si", 0.0031, 0.5052, 0.5928], ["Si", 0.165, 0.8351, 0.5899], ["Si", 0.9992, 0.0027, 0.5923], ["Si", 0.1659, 0.3343, 0.5914], ["Si", 0.3373, 0.6695, 0.592], ["Si", 0.3295, 0.1662, 0.592], ["Si", 0.4984, 0.5012, 0.5907], ["Si", 0.6675, 0.8362, 0.5908], ["Si", 0.5011, 0.0014, 0.5902], ["Si", 0.667, 0.3342, 0.5919], ["Si", 0.8347, 0.6675, 0.5914], ["Si", 0.8325, 0.1684, 0.5924], ["C", 0.1693, 0.6693, 0.5783], ["C", 0.3332, 0.0016, 0.5778], ["C", 0.1656, 0.1675, 0.578], ["C", 0.3329, 0.5013, 0.5778], ["C", 0.5008, 0.8354, 0.5773], ["C", 0.4988, 0.3333, 0.5787], ["C", 0.6674, 0.6674, 0.5783], ["C", 0.8343, 0.003, 0.5783], ["C", 0.6669, 0.1688, 0.578], ["C", 0.8342, 0.5006, 0.5783], ["C", 0.9984, 0.8352, 0.578], ["C", 0.9996, 0.3361, 0.5791], ["Si", 0.1673, 0.6668, 0.5374], ["Si", 0.3333, 0.0003, 0.537], ["Si", 0.1663, 0.1666, 0.5374], ["Si", 0.3331, 0.5002, 0.5372], ["Si", 0.4998, 0.8335, 0.537], ["Si", 0.4995, 0.3329, 0.5375], ["Si", 0.6669, 0.6666, 0.5373], ["Si", 0.8338, 0.0008, 0.5375], ["Si", 0.667, 0.1672, 0.5372], ["Si", 0.8335, 0.4998, 0.5375], ["Si", 0.9992, 0.8336, 0.5372], ["Si", 0.9997, 0.3339, 0.5378], ["C", 0.1667, 0.5, 0.5237], ["C", 0.3333, 0.8333, 0.5237], ["C", 0.1667, 1.0, 0.5237], ["C", 0.3333, 0.3333, 0.5237], ["C", 0.5, 0.6667, 0.5237], ["C", 0.5, 0.1667, 0.5237], ["C", 0.6667, 0.5, 0.5237], ["C", 0.8333, 0.8333, 0.5237], ["C", 0.6667, 1.0, 0.5237], ["C", 0.8333, 0.3333, 0.5237], ["C", 0.0, 0.6667, 0.5237], ["C", 0.0, 0.1667, 0.5237], ["Si", 0.1667, 0.5, 0.4828], ["Si", 0.3333, 0.8333, 0.4828], ["Si", 0.1667, 1.0, 0.4828], ["Si", 0.3333, 0.3333, 0.4828], ["Si", 0.5, 0.6667, 0.4828], ["Si", 0.5, 0.1667, 0.4828], ["Si", 0.6667, 0.5, 0.4828], ["Si", 0.8333, 0.8333, 0.4828], ["Si", 0.6667, 1.0, 0.4828], ["Si", 0.8333, 0.3333, 0.4828], ["Si", 0.0, 0.6667, 0.4828], ["Si", 0.0, 0.1667, 0.4828], ["C", 0.1667, 0.6667, 0.4692], ["C", 0.3333, 0.0, 0.4692], ["C", 0.1667, 0.1667, 0.4692], ["C", 0.3333, 0.5, 0.4692], ["C", 0.5, 0.8333, 0.4692], ["C", 0.5, 0.3333, 0.4692], ["C", 0.6667, 0.6667, 0.4692], ["C", 0.8333, 0.0, 0.4692], ["C", 0.6667, 0.1667, 0.4692], ["C", 0.8333, 0.5, 0.4692], ["C", 0.0, 0.8333, 0.4692], ["C", 0.0, 0.3333, 0.4692], ["Si", 0.1667, 0.6667, 0.4285], ["Si", 0.3333, 0.0, 0.4285], ["Si", 0.1667, 0.1667, 0.4285], ["Si", 0.3333, 0.5, 0.4285], ["Si", 0.5, 0.8333, 0.4285], ["Si", 0.5, 0.3333, 0.4285], ["Si", 0.6667, 0.6667, 0.4285], ["Si", 0.8333, 0.0, 0.4285], ["Si", 0.6667, 0.1667, 0.4285], ["Si", 0.8333, 0.5, 0.4285], ["Si", 0.0, 0.8333, 0.4285], ["Si", 0.0, 0.3333, 0.4285], ["C", 1.0, 0.5, 0.415], ["C", 0.1667, 0.8333, 0.415], ["C", 0.0, 0.0, 0.415], ["C", 0.1667, 0.3333, 0.415], ["C", 0.3333, 0.6667, 0.415], ["C", 0.3333, 0.1667, 0.415], ["C", 0.5, 0.5, 0.415], ["C", 0.6667, 0.8333, 0.415], ["C", 0.5, 1.0, 0.415], ["C", 0.6667, 0.3333, 0.415], ["C", 0.8333, 0.6667, 0.415], ["C", 0.8333, 0.1667, 0.415], ["Si", 1.0, 0.5, 0.3741], ["Si", 0.1667, 0.8333, 0.3741], ["Si", 0.0, 0.0, 0.3741], ["Si", 0.1667, 0.3333, 0.3741], ["Si", 0.3333, 0.6667, 0.3741], ["Si", 0.3333, 0.1667, 0.3741], ["Si", 0.5, 0.5, 0.3741], ["Si", 0.6667, 0.8333, 0.3741], ["Si", 0.5, 1.0, 0.3741], ["Si", 0.6667, 0.3333, 0.3741], ["Si", 0.8333, 0.6667, 0.3741], ["Si", 0.8333, 0.1667, 0.3741], ["C", 0.1667, 0.6667, 0.3605], ["C", 0.3333, 0.0, 0.3605], ["C", 0.1667, 0.1667, 0.3605], ["C", 0.3333, 0.5, 0.3605], ["C", 0.5, 0.8333, 0.3605], ["C", 0.5, 0.3333, 0.3605], ["C", 0.6667, 0.6667, 0.3605], ["C", 0.8333, 0.0, 0.3605], ["C", 0.6667, 0.1667, 0.3605], ["C", 0.8333, 0.5, 0.3605], ["C", 0.0, 0.8333, 0.3605], ["C", 0.0, 0.3333, 0.3605], ["H", 0.1667, 0.6667, 0.3374], ["H", 0.3333, 0.0, 0.3374], ["H", 0.1667, 0.1667, 0.3374], ["H", 0.3333, 0.5, 0.3374], ["H", 0.5, 0.8333, 0.3374], ["H", 0.5, 0.3333, 0.3374], ["H", 0.6667, 0.6667, 0.3374], ["H", 0.8333, 0.0, 0.3374], ["H", 0.6667, 0.1667, 0.3374], ["H", 0.8333, 0.5, 0.3374], ["H", 0.0, 0.8333, 0.3374], ["H", 0.0, 0.3333, 0.3374], ["Si", 0.9981, 0.4968, 0.0002], ["Si", 0.1653, 0.8305, 0.001], ["Si", 0.0001, 0.9986, 0.0005], ["Si", 0.1678, 0.3299, 0.9994], ["Si", 0.3355, 0.6681, 0.9997], ["Si", 0.3298, 0.1597, 0.0016], ["Si", 0.4984, 0.4982, 0.9993], ["Si", 0.669, 0.8325, 0.9984], ["Si", 0.4988, 0.9982, 0.0003], ["Si", 0.665, 0.3315, 0.9994], ["Si", 0.8339, 0.666, 0.0004], ["Si", 0.8318, 0.1637, 0.0003], ["C", 0.1663, 0.664, 0.0132], ["C", 0.3318, 0.9951, 0.0145], ["C", 0.1655, 0.1645, 0.0144], ["C", 0.3331, 0.4996, 0.0128], ["C", 0.5028, 0.833, 0.0131], ["C", 0.4985, 0.3313, 0.0128], ["C", 0.6662, 0.6647, 0.0128], ["C", 0.8328, 0.998, 0.0133], ["C", 0.6656, 0.1661, 0.0133], ["C", 0.8319, 0.4981, 0.0134], ["C", 0.9999, 0.8318, 0.0138], ["C", 0.0006, 0.3315, 0.0128], ["Si", 0.1667, 0.6661, 0.0542], ["Si", 0.3327, 0.9987, 0.0547], ["Si", 0.1661, 0.1663, 0.0546], ["Si", 0.3333, 0.5, 0.0539], ["Si", 0.501, 0.8333, 0.054], ["Si", 0.5, 0.3333, 0.054], ["Si", 0.6664, 0.6664, 0.0539], ["Si", 0.8328, 0.9994, 0.0541], ["Si", 0.6663, 0.1666, 0.0542], ["Si", 0.8327, 0.4995, 0.0542], ["Si", 0.0001, 0.8331, 0.0545], ["Si", 0.0003, 0.333, 0.054], ["C", 0.1667, 0.5, 0.0678], ["C", 0.3333, 0.8333, 0.0678], ["C", 0.1667, 1.0, 0.0678], ["C", 0.3333, 0.3333, 0.0678], ["C", 0.5, 0.6667, 0.0678], ["C", 0.5, 0.1667, 0.0678], ["C", 0.6667, 0.5, 0.0678], ["C", 0.8333, 0.8333, 0.0678], ["C", 0.6667, 1.0, 0.0678], ["C", 0.8333, 0.3333, 0.0678], ["C", 0.0, 0.6667, 0.0678], ["C", 0.0, 0.1667, 0.0678], ["Si", 0.1667, 0.5, 0.1087], ["Si", 0.3333, 0.8333, 0.1087], ["Si", 0.1667, 1.0, 0.1087], ["Si", 0.3333, 0.3333, 0.1087], ["Si", 0.5, 0.6667, 0.1087], ["Si", 0.5, 0.1667, 0.1087], ["Si", 0.6667, 0.5, 0.1087], ["Si", 0.8333, 0.8333, 0.1087], ["Si", 0.6667, 1.0, 0.1087], ["Si", 0.8333, 0.3333, 0.1087], ["Si", 0.0, 0.6667, 0.1087], ["Si", 0.0, 0.1667, 0.1087], ["C", 0.1667, 0.6667, 0.1223], ["C", 0.3333, 0.0, 0.1223], ["C", 0.1667, 0.1667, 0.1223], ["C", 0.3333, 0.5, 0.1223], ["C", 0.5, 0.8333, 0.1223], ["C", 0.5, 0.3333, 0.1223], ["C", 0.6667, 0.6667, 0.1223], ["C", 0.8333, 0.0, 0.1223], ["C", 0.6667, 0.1667, 0.1223], ["C", 0.8333, 0.5, 0.1223], ["C", 0.0, 0.8333, 0.1223], ["C", 0.0, 0.3333, 0.1223], ["Si", 0.1667, 0.6667, 0.1631], ["Si", 0.3333, 0.0, 0.1631], ["Si", 0.1667, 0.1667, 0.1631], ["Si", 0.3333, 0.5, 0.1631], ["Si", 0.5, 0.8333, 0.1631], ["Si", 0.5, 0.3333, 0.1631], ["Si", 0.6667, 0.6667, 0.1631], ["Si", 0.8333, 0.0, 0.1631], ["Si", 0.6667, 0.1667, 0.1631], ["Si", 0.8333, 0.5, 0.1631], ["Si", 0.0, 0.8333, 0.1631], ["Si", 0.0, 0.3333, 0.1631], ["C", 1.0, 0.5, 0.1765], ["C", 0.1667, 0.8333, 0.1765], ["C", 0.0, 0.0, 0.1765], ["C", 0.1667, 0.3333, 0.1765], ["C", 0.3333, 0.6667, 0.1765], ["C", 0.3333, 0.1667, 0.1765], ["C", 0.5, 0.5, 0.1765], ["C", 0.6667, 0.8333, 0.1765], ["C", 0.5, 1.0, 0.1765], ["C", 0.6667, 0.3333, 0.1765], ["C", 0.8333, 0.6667, 0.1765], ["C", 0.8333, 0.1667, 0.1765], ["Si", 1.0, 0.5, 0.2174], ["Si", 0.1667, 0.8333, 0.2174], ["Si", 0.0, 0.0, 0.2174], ["Si", 0.1667, 0.3333, 0.2174], ["Si", 0.3333, 0.6667, 0.2174], ["Si", 0.3333, 0.1667, 0.2174], ["Si", 0.5, 0.5, 0.2174], ["Si", 0.6667, 0.8333, 0.2174], ["Si", 0.5, 1.0, 0.2174], ["Si", 0.6667, 0.3333, 0.2174], ["Si", 0.8333, 0.6667, 0.2174], ["Si", 0.8333, 0.1667, 0.2174], ["C", 0.1667, 0.6667, 0.231], ["C", 0.3333, 0.0, 0.231], ["C", 0.1667, 0.1667, 0.231], ["C", 0.3333, 0.5, 0.231], ["C", 0.5, 0.8333, 0.231], ["C", 0.5, 0.3333, 0.231], ["C", 0.6667, 0.6667, 0.231], ["C", 0.8333, 0.0, 0.231], ["C", 0.6667, 0.1667, 0.231], ["C", 0.8333, 0.5, 0.231], ["C", 0.0, 0.8333, 0.231], ["C", 0.0, 0.3333, 0.231], ["H", 0.1667, 0.6667, 0.2541], ["H", 0.3333, 0.0, 0.2541], ["H", 0.1667, 0.1667, 0.2541], ["H", 0.3333, 0.5, 0.2541], ["H", 0.5, 0.8333, 0.2541], ["H", 0.5, 0.3333, 0.2541], ["H", 0.6667, 0.6667, 0.2541], ["H", 0.8333, 0.0, 0.2541], ["H", 0.6667, 0.1667, 0.2541], ["H", 0.8333, 0.5, 0.2541], ["H", 0.0, 0.8333, 0.2541], ["H", 0.0, 0.3333, 0.2541], ["O", 0.1717, 0.3361, 0.6265], ["O", 0.4995, 0.0052, 0.6261], ["O", 0.6088, 0.6687, 0.7844], ["Zr", 0.5816, 0.8405, 0.7621], ["O", 0.0234, 0.2909, 0.8011], ["Zr", 0.8041, 0.2769, 0.9345], ["O", 0.8465, 0.6734, 0.9644], ["O", 0.1302, 0.0895, 0.7961], ["Zr", 0.4659, 0.6497, 0.9331], ["O", 0.7998, 0.1358, 0.8595], ["O", 0.7943, 0.9647, 0.9027], ["O", 0.6388, 0.1547, 0.9084], ["Zr", 0.6203, 0.4558, 0.931], ["O", 0.1772, 0.3189, 0.9643], ["Zr", 0.5209, 0.758, 0.6572], ["O", 0.4427, 0.1699, 0.7905], ["Zr", 0.8336, 0.1392, 0.8159], ["O", 0.4821, 0.829, 0.9126], ["Zr", 0.4849, 0.1814, 0.8863], ["O", 0.9137, 0.774, 0.8493], ["Zr", 0.667, 0.5001, 0.6534], ["O", 0.658, 0.6848, 0.6725], ["O", 0.2563, 0.5047, 0.7597], ["O", 0.839, 0.6594, 0.6273], ["O", 0.8387, 0.4882, 0.9207], ["O", 0.3466, 0.6818, 0.9642], ["O", 0.9123, 0.0047, 0.8369], ["Zr", 0.0259, 0.6809, 0.6558], ["O", 0.6676, 0.0452, 0.7441], ["O", 0.8244, 0.1627, 0.9652], ["O", 0.4752, 0.226, 0.8439], ["O", 0.3579, 0.7817, 0.7319], ["O", 0.8259, 0.3144, 0.751], ["O", 0.498, 0.5002, 0.6268], ["Zr", 0.2398, 0.8686, 0.7185], ["Zr", 0.4391, 0.0144, 0.817], ["Zr", 0.9894, 0.125, 0.8757], ["O", 0.5064, 0.156, 0.6742], ["O", 0.4983, 0.5009, 0.9633], ["O", 0.3057, 0.5188, 0.9089], ["Zr", 0.3396, 0.002, 0.6517], ["O", 0.0005, 0.995, 0.9652], ["Zr", 0.8329, 0.5866, 0.8728], ["O", 0.8213, 0.9094, 0.7438], ["O", 0.4876, 0.3965, 0.6779], ["O", 0.6714, 0.5392, 0.8355], ["Zr", 0.1945, 0.3206, 0.7798], ["Zr", 0.4027, 0.2302, 0.7079], ["O", 0.3148, 0.1375, 0.967], ["Zr", 0.8759, 0.1667, 0.7257], ["O", 0.6205, 0.3438, 0.7259], ["Zr", 0.7337, 0.7697, 0.821], ["O", 0.2363, 0.0335, 0.6881], ["O", 0.5913, 0.9439, 0.6758], ["Zr", 0.8546, 0.8744, 0.9329], ["Ta", 0.0764, 0.9519, 0.8305], ["O", 0.2024, 0.2452, 0.6841], ["O", 0.942, 0.7584, 0.9116], ["Zr", 0.2217, 0.1974, 0.9383], ["O", 0.891, 0.0256, 0.6932], ["O", 0.7455, 0.9461, 0.7945], ["Zr", 0.5887, 0.524, 0.7493], ["Zr", 0.6016, 0.1959, 0.7594], ["O", 0.0014, 0.007, 0.6276], ["Zr", 0.3153, 0.4083, 0.6579], ["O", 0.9782, 0.5349, 0.8675], ["Zr", 0.6819, 0.1445, 0.6591], ["O", 0.4598, 0.8835, 0.7895], ["O", 0.6178, 0.8083, 0.8503], ["O", 0.9679, 0.8241, 0.6794], ["O", 0.6676, 0.3372, 0.9633], ["O", 0.0472, 0.165, 0.7499], ["O", 0.6612, 0.8359, 0.6255], ["O", 0.1599, 0.842, 0.6256], ["O", 0.6536, 0.6517, 0.9179], ["O", 0.0548, 0.0717, 0.9136], ["O", 0.3262, 0.0179, 0.9105], ["Ta", 0.0009, 0.6582, 0.9387], ["O", 0.6687, 0.164, 0.8033], ["O", 0.3743, 0.3913, 0.8065], ["O", 0.8388, 0.5185, 0.676], ["O", 0.4078, 0.0714, 0.7334], ["O", 0.0754, 0.6397, 0.7186], ["O", 0.339, 0.5729, 0.6827], ["O", 0.7901, 0.6207, 0.7281], ["O", 0.2205, 0.9057, 0.8234], ["O", 0.1159, 0.3292, 0.8632], ["O", 0.1567, 0.8145, 0.9645], ["O", 0.7922, 0.247, 0.6941], ["O", 0.925, 0.828, 0.7954], ["O", 0.0155, 0.5327, 0.6279], ["Zr", 0.1173, 0.4749, 0.8882], ["Zr", 0.0513, 0.042, 0.6688], ["O", 0.639, 0.4058, 0.8876], ["O", 0.8207, 0.1683, 0.6275], ["O", 0.4189, 0.2996, 0.9175], ["O", 0.4858, 0.995, 0.9654], ["O", 0.0937, 0.9069, 0.7419], ["Zr", 0.2299, 0.5649, 0.7214], ["Ta", 0.9969, 0.9674, 0.7651], ["Ta", 0.5286, 0.3669, 0.8142], ["O", 0.6657, 0.3373, 0.6279], ["O", 0.5779, 0.6923, 0.7289], ["O", 0.1537, 0.08, 0.8608], ["O", 0.3862, 0.3514, 0.7408], ["O", 0.9859, 0.4978, 0.9645], ["O", 0.3182, 0.1523, 0.6277], ["Zr", 0.7892, 0.7848, 0.7064], ["O", 0.159, 0.6802, 0.9169], ["O", 0.485, 0.005, 0.8605], ["O", 0.6476, 0.419, 0.7805], ["O", 0.9738, 0.3094, 0.9109], ["Zr", 0.3471, 0.8823, 0.9345], ["Zr", 0.6261, 0.9519, 0.878], ["Zr", 0.8651, 0.4535, 0.7181], ["O", 0.355, 0.6723, 0.6272], ["O", 0.0333, 0.3822, 0.716], ["O", 0.6784, 0.8272, 0.9627], ["O", 0.2353, 0.8022, 0.675]]}, "definitions": "The barrier for holes is the channel's valence edge less the insulator's, and that for electrons is the insulator's conduction edge less the channel's. By our own rule, the glass's valence edge passes over one filled level for every 20 anions, which in oxides usually puts it 0.2 to 0.7 eV under the highest, and with nitrogen can put it further. Its conduction edge passes over up to as many empty levels that are spread over fewer than ten atoms.", "run_times": ["r²SCAN and HSE06 on the channel's crystal (8 atoms): 8 s on 16 vCPUs (Intel Xeon).", "melt, quench and vibrations of the glass with PET-MAD, 6 runs (107 atoms): 2,308 to 2,404 s each on 4 vCPUs (AMD EPYC).", "r²SCAN relaxation of the glass in the DFT code, 6 runs (107 atoms): 113 to 614 s each on 16 vCPUs (AMD EPYC, Intel Xeon).", "levels of the glass in the DFT code, once with HSE06 and twice with dielectric-dependent PBE0, 6 runs (107 atoms): 336 to 632 s each on 16 vCPUs (AMD EPYC, Intel Xeon).", "melt and quench of the insulator on the channel with PET-MAD, 10 runs (287 atoms): 850 to 3,251 s each on 16 vCPUs (AMD EPYC, Intel Xeon).", "r²SCAN relaxation of the stack in the DFT code, 10 runs (383 atoms): 205 to 631 s each on 16 vCPUs (AMD EPYC, Intel Xeon)."]}